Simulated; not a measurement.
{"material": "amorphous Sn₈₀Ge₁₄Zn₆ oxide", "nominal_atomic_percent": {"Ge": 4.76, "O": 65.99, "Sn": 27.21, "Zn": 2.04}, "how_its_cells_were_made": "The learned potential PET-MAD-S 1.6 cooled 6 melts of about 100 atoms (starting temperature 3200 to 3600 K) at 70 to 78 K/ps, with its pressure corrected to DFT's, to 45% of their starting temperature, and then to 300 K in a few ps. VASP, in r²SCAN+rVV10 without spin, then relaxed each glass's atoms and volume at 0 K. Springs kept the hot anions from pairing. So fast a quench leaves more disorder than a real glass has, and the composition may really crystallise or unmix.", "cell": "Number 2 of 6. One cell's values scatter about the glass's.", "atoms_in_the_cell": {"Ge": 5, "O": 66, "Sn": 27, "Zn": 2}, "structure": {"method": "A learned potential's quench, last relaxed in r²SCAN+rVV10 by our DFT code.", "cubic_cell_side_angstrom": 11.119, "positions_angstrom": {"Ge": [[8.64, 7.47, 1.41], [3.7, 1.05, 6.95], [0.42, 0.66, 2.08], [7.0, 9.83, 10.58], [6.45, 2.38, 6.8]], "O": [[7.28, 3.78, 7.28], [7.31, 0.93, 7.45], [9.49, 5.75, 9.24], [1.48, 6.4, 9.5], [9.5, 7.9, 4.94], [3.53, 9.86, 2.79], [1.44, 0.55, 3.48], [5.55, 10.04, 9.54], [7.89, 0.0, 0.21], [1.63, 10.18, 6.49], [5.7, 3.9, 2.26], [4.26, 7.2, 10.38], [10.95, 8.63, 10.19], [7.5, 9.9, 5.97], [5.27, 1.65, 0.16], [8.85, 9.07, 2.18], [5.32, 8.33, 7.38], [6.14, 8.19, 4.26], [7.56, 8.17, 0.02], [9.98, 4.05, 1.75], [1.31, 1.77, 1.03], [6.67, 10.34, 3.01], [0.77, 9.04, 4.19], [7.79, 5.83, 0.8], [5.56, 7.07, 1.78], [4.48, 10.66, 7.22], [10.17, 6.7, 0.93], [2.16, 8.73, 0.44], [8.05, 6.87, 3.09], [1.35, 3.6, 3.14], [7.72, 4.51, 3.99], [3.62, 8.61, 5.3], [7.3, 6.48, 6.15], [3.4, 3.59, 5.41], [6.63, 6.46, 8.97], [2.35, 1.44, 7.95], [5.02, 5.7, 4.48], [0.93, 2.15, 5.63], [2.63, 9.24, 9.0], [9.27, 2.31, 5.09], [8.98, 10.82, 4.02], [7.51, 2.04, 2.35], [3.36, 0.78, 5.2], [1.98, 5.83, 0.95], [3.74, 6.44, 6.93], [3.43, 4.25, 8.79], [9.96, 1.39, 2.33], [7.89, 9.72, 8.97], [5.43, 9.52, 0.71], [10.17, 10.72, 6.51], [10.3, 4.58, 4.4], [7.96, 3.45, 10.56], [10.04, 8.03, 7.58], [10.3, 2.26, 7.61], [2.9, 3.55, 0.35], [2.94, 11.11, 10.89], [0.04, 11.0, 9.03], [0.15, 4.23, 10.64], [1.3, 7.54, 6.82], [3.88, 1.89, 2.78], [5.25, 4.81, 10.89], [4.81, 2.36, 7.37], [6.59, 1.8, 5.13], [0.95, 4.78, 7.09], [9.61, 5.35, 6.74], [0.05, 10.45, 1.07]], "Sn": [[5.31, 7.11, 5.8], [8.9, 5.97, 4.87], [6.29, 5.63, 3.01], [6.35, 3.22, 0.5], [3.25, 5.28, 10.43], [3.9, 9.24, 10.55], [2.96, 4.62, 6.97], [10.67, 3.53, 6.15], [5.22, 8.98, 2.62], [11.06, 8.87, 5.97], [6.35, 10.04, 7.63], [7.92, 5.54, 7.9], [8.29, 0.13, 2.12], [8.52, 0.58, 5.79], [8.0, 9.02, 4.14], [2.41, 2.33, 4.2], [0.06, 6.4, 8.05], [9.4, 4.74, 11.04], [0.56, 0.82, 7.31], [3.07, 8.56, 7.21], [9.09, 3.14, 3.26], [1.05, 3.9, 1.25], [2.45, 10.07, 4.44], [0.84, 7.25, 0.11], [1.1, 10.22, 10.49], [6.15, 6.61, 10.86], [3.41, 1.67, 0.81]], "Zn": [[5.72, 2.24, 3.45], [9.78, 9.51, 8.84]]}}, "density": {"method": "The volume that VASP's r²SCAN+rVV10 gave after the learned potential's quench.", "known_error": "It was 4% from the measured density (root mean square) in 45 oxide glasses and dense films.", "g_per_cm3": 5.74}, "thermal_conductivity": {"method": "Calculated by the harmonic theory of Allen and Feldman, in r²SCAN+rVV10 without spin, by our plane-wave PAW DFT code. That relaxed the cell's atoms again at its volume, to 0.003 eV/Å, and found its force constants by perturbation theory, at 500 eV and Γ. They were interpolated to 4×4×4 wavevectors, with the long-ranged forces of the Born charges. A mode's diffusivity sums its couplings to the others by the heat flux, and we gave that sum's delta function a Gaussian's standard deviation of 1.1 meV, which is four spacings of the lower half of the modes. The modes have Bose–Einstein statistics, and the structure is frozen at every temperature. Anharmonicity, the long free paths of sound waves, any electrons' heat and a film's interfaces are left out.", "known_error": "It usually reads low, and it failed its check on films. For about 55 bulk oxide glasses at room temperature, it gave a median 0.8 of the measured value, and 0.65 to 1.1 for eight in ten. About a quarter of those were measured as diffusivities, which we multiplied by our own heat capacities. For 19 oxide and nitride films the median was 0.8 too, but that range was 0.5 to 1.6, and it predicted the changes between one laboratory's films no better than assuming none. In–Zn and In–Ga–Zn oxides read 0.45 to 0.75, and no oxide of Hf or Zr could be checked. Other temperatures are nearly unchecked, and the cold values can be much lower still, as Si₃N₄'s was at 100 K.", "at_300_k_w_per_m_k": 0.65, "along_x_y_and_z_at_300_k_w_per_m_k": [0.667, 0.666, 0.618], "by_temperature_w_per_m_k": {"100 K": 0.366, "150 K": 0.478, "200 K": 0.556, "250 K": 0.611, "300 K": 0.65, "400 K": 0.699, "500 K": 0.726, "600 K": 0.743}}, "dielectric_response": {"method": "Perturbation theory in r²SCAN+rVV10 by our DFT code, on a shifted 2×2×2 mesh, with the ions' part from the harmonic modes at Γ. One soft mode can dominate that part in a cell.", "known_error": "These weren't themselves checked against measurements. In 356 oxide cells both constants were a median 2% above those of a method in VASP, whose static constant erred by about 25% against measured oxides. That one was 1.6 to 1.8 times too high for five of nine films with much La or Zr, and only 0.4 to 0.6 of the four highest measured constants, those of Nb₂O₅, SrTa₂O₆, LaLuO₃ and a bismuth borate.", "electronic_dielectric_constant": 3.81, "static_dielectric_constant": 11.6, "mean_born_charges_e": {"Ge": 3.5, "O": -1.97, "Sn": 3.99, "Zn": 2.23}}, "run_times": ["r²SCAN+rVV10 relaxation, perturbation theory with a field and Allen–Feldman sums in our DFT code (100 atoms): 743 s on 16 vCPUs (AMD EPYC)."]}